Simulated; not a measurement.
{"formula": "RbBrO4", "space_group": "Pnma", "property": "orbital make-up of the electronic states", "method": {"name": "r²SCAN, with Löwdin's projections of the states", "program": "our DFT code", "known_error": "In our tests on 61 crystals, our DFT code and VASP agreed within 0.05 eV on a centre and 1 point on a share nine times in ten, but another choice of orbitals often changes a share by 10 to 60% of itself, and typically moves a centre by 0.1 eV, or by 0.3 for an early metal's d and 0.7 for a metal's p."}, "notes": ["Our DFT code projects the states on free atoms' orbitals, made orthogonal by Löwdin's method, and our own script averages over energy, so counts and shares are approximate.", "A shell's centre is the mean energy of the middle 80% of its filled states, over all its element's atoms, and its marks are the means around their 10% and 90% points. Its count includes its share of the bonds, so a formally empty shell has one too.", "What a shell has below the lowest energy that is counted, as in the 2s bands of N, O and F, is left out, so its count can be short.", "Energies are from the valence-band top, and states are counted down to −12 eV, or −17 for Rb 4p. A shell may have gaps between its marks, so its centre is a mean and needn't be a level. Weight in a distant band can pull a mark far out, and the centre too.", "The shares of the highest filled and the lowest empty state are means over any states that are degenerate with them. Those within 0.3 eV can differ, since a flatter band nearby can outweigh that state.", "These states are calculated without spin–orbit coupling, which would split Br 4p and Rb 4p.", "The remaining notes are on the crystal's structure and ground state.", "The gap in r²SCAN is typically 20 to 30% too narrow, by our tests."], "caution": "Some of these results are doubtful; see the notes after them.", "structure": {"cell": {"a": 9.371, "b": 6.01, "c": 7.705}, "sites": [["Rb", "4c", 0.1782, 0.25, 0.1606], ["Br", "4c", 0.0725, 0.25, 0.6853], ["O", "4c", 0.2061, 0.25, 0.5515], ["O", "4c", 0.4225, 0.25, 0.9187], ["O", "8d", 0.0824, 0.0308, 0.8085]], "relaxed_in": "r²SCAN", "starting_structure": "a calculated one from the Materials Cloud three-dimensional crystals database, as copied in the data set Massive Atomic Diversity"}, "values": {"filled_shells": {"Rb 4p": {"electrons_per_atom": 6.0, "centre_eV": -7.4, "lower_mark_eV": -7.5, "upper_mark_eV": -7.0}, "Br 4p": {"electrons_per_atom": 1.7, "centre_eV": -5.81, "lower_mark_eV": -6.1, "upper_mark_eV": -5.0}, "O 2p": {"electrons_per_atom": 4.8, "centre_eV": -1.71, "lower_mark_eV": -5.9, "upper_mark_eV": -0.1}}, "shares_within_0.3_eV_of_the_valence_band_top_percent": {"O 2p": 99, "the rest": 1}, "shares_within_0.3_eV_of_the_conduction_band_bottom_percent": {"O 2p": 50, "the rest": 50}, "shares_of_the_highest_filled_state_percent": {"O 2p": 99, "the rest": 1}, "shares_of_the_lowest_empty_state_percent": {"O 2p": 47, "the rest": 53}}, "ground_state": {"method": "r²SCAN", "program": "our DFT code", "energy_above_hull_meV_per_atom": 253, "magnetic_order": "none"}, "notes_on_the_results": {"notes": ["The highest energy at which Rb 4p holds most of the states is −7.26 eV, and the next band begins 1.15 eV above that.", "The rest of the states lies in shells that aren't named, such as most elements' outer s, or in no orbital, as between the atoms. At the conduction-band bottom it is so large that the named shells are a poor description. Most metals' empty p shells aren't projected on, so their neighbours' counts and shares take in part of that weight."]}, "run_times": {"this_property": ["Our DFT code, r²SCAN single point with density of states (24 atoms, 48 k-points, 432-point k-mesh for the density of states): 32 s on 16 vCPUs (AMD EPYC)."]}}